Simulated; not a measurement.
{"formula": "PbFeO(BO3)", "space_group": "Pnma", "property": "relaxed structure and ground state", "method": {"name": "revPBE+D3", "program": "dft", "in_general": "The crystal is relaxed with density functional theory in a plane-wave PAW code, using revPBE+D3, with spin. That is revPBE, a GGA functional, with the D3(BJ) correction for dispersion forces. DFT starts from a learned potential's guess (PET-MAD or PET-OMat) where that lies near the starting structure, and from the starting structure too where the guess goes far. A few collinear magnetic orders are tried wherever a moment survives, and the relaxation keeps the starting symmetry unless such an order lowers it. All this is at 0 K, for perfectly ordered crystals, without zero-point energy, spin–orbit coupling or a Hubbard U.", "caveats": ["Spin–orbit coupling, which is left out, may narrow or close this gap. In our tests on 186 insulators with lead, pooled over methods from PBE and r²SCAN to hybrids and G₀W₀, it took 0.3 eV off the gap in the median, and up to 1.4."]}, "caution": "Some of these results are doubtful; see the notes after them.", "values": {"volume_Å3_per_atom": 12.41, "density_g_per_cm3": 6.46, "formation_energy_eV_per_atom": -1.593, "band_gap_eV": 0.47, "least_direct_gap_eV": 0.51, "magnetic_order": "antiferromagnetic", "net_spin_moment_μB_per_formula_unit": 0.0, "largest_atomic_spin_moment_μB": 3.49}, "structure": {"cell": {"a": 6.627, "b": 5.956, "c": 8.802}, "sites": [["Pb", "4c", 0.0215, 0.25, 0.3498], ["Fe", "4a", 0, 0, 0], ["B", "4c", 0.282, 0.25, 0.7626], ["O", "4c", 0.2069, 0.25, 0.9099], ["O", "4c", 0.3866, 0.25, 0.3984], ["O", "8d", 0.1782, 0.5468, 0.1902]], "relaxed_in": "revPBE+D3", "starting_structure": "a measured one from the Crystallography Open Database", "before_relaxation": {"space_group": "Pnma", "cell": {"a": 7.009, "b": 5.941, "c": 8.334}, "sites": [["Pb", "4c", 0.0562, 0.25, 0.357], ["Fe", "4a", 0, 0, 0], ["B", "4c", 0.28, 0.25, 0.7657], ["O", "4c", 0.182, 0.25, 0.9106], ["O", "4c", 0.3929, 0.25, 0.3845], ["O", "8d", 0.1697, 0.5494, 0.195]]}}, "measured": ["Measured at an unlisted temperature: a = 7.009 Å, b = 5.941 Å and c = 8.334 Å (Park et al., Chemistry of Materials, 2003; COD 4000265). The relaxed volume is 0.1% larger. In the measured cell, the relaxed fractional coordinates put every atom within 0.26 Å of its measured place. One Pb atom's 4 nearest O in the measured crystal lie at a mean of 2.36 Å, and in the relaxed one the same atoms lie at a mean of 2.45 Å. Either the calculation or the measurement may be at fault, since published coordinates are often much less sure than the cell."], "notes_on_the_results": {"notes": ["Relaxed PbFeO(BO₃): space group Pnma, 28 atoms in the primitive cell, 12.41 Å³ per atom, 6.46 g/cm³", "Neighbours: Pb has 7 O (4 at 2.36 to 2.49 and 3 at 2.90 to 2.97 Å) [2 more O at 3.52 Å]. Fe has 6 O (2 at 1.89, 2 at 2.07 and 2 at 2.17 Å) [FeO₆ octahedron, uneven bonds, angles 83 to 97°]. B has 3 O at 1.39 Å. O1 has 1 B at 1.39 Å, 2 Fe at 2.17 Å and 1 Pb at 2.97 Å. O2 has 2 Fe at 1.89 Å (104° apart) and 2 Pb at 2.36 and 2.46 Å. O3 has 1 B at 1.39 Å, 1 Fe at 2.07 Å (B–O–Fe 127°) and 2 Pb at 2.49 and 2.90 Å. The shortest Fe–Fe distance is 2.98 Å, Pb–Fe 3.42 Å and Pb–Pb 3.75 Å.", "Formation energy: −1.593 eV per atom, from fcc Pb (space group Fm-3m), ferromagnetic bcc Fe (space group Im-3m), α-rhombohedral B (space group R-3m) and O₂ molecules.", "D3's coefficients for Fe aren't steady in this crystal. As its lengths go from 85% to 102%, their change moves D3's energy by 46 meV per atom, by the program s-dftd3. In our tests of HSE06+D3, crystals in which it moved by over 8 meV per atom typically came out 2% larger in volume than in r²SCAN+rVV10, and others 3% smaller. So this cell and its energy may be false.", "Magnetism: antiferromagnetic, with no net moment. Spins are opposed in all of the Fe–Fe pairs at 2.98 Å. The spins form alternating (010) layers, 3.0 Å apart. The moments within atomic spheres, whose radii are about 0.4 of each atom's shortest bond and so grow with it, are Fe ±3.49, O3 ±0.05 μB.", "This is the lowest state found from 15 collinear starts. On the structure relaxed from parallel spins, rougher runs with fewer k-points give the states these energies in meV per Fe, by the share of Fe–Fe pairs that are opposed: this order (all at 3.00 Å, none at 5.51 Å and none at 6.74 Å), −162; all at 3.00 Å, half at 5.51 Å and all at 6.74 Å, −150; all at 3.00 Å, half at 5.51 Å and none at 6.74 Å, −150; all at 3.00 Å, all at 5.51 Å and none at 6.74 Å, −138; parallel, 0. With each relaxed and with the full k-points, this state lies 189 meV per Fe below parallel spins. The list leaves out further states, from −100 up. In the list, the state at 0 is a metal.", "Band gap (revPBE+D3): 0.47 eV, indirect, from the zone-boundary point k = (0.5, 0.5, 0.5) to Γ. The least direct gap is 0.51 eV, at the zone-boundary point k = (0, 0.5, 0). Spin–orbit coupling, which is left out, may narrow or close this gap. In our tests on 186 insulators with lead, pooled over methods from PBE and r²SCAN to hybrids and G₀W₀, it took 0.3 eV off the gap in the median, and up to 1.4. Here k is in the reciprocal axes of the conventional cell."], "on_the_method": {"caveats": ["D3's coefficients for Fe aren't steady in this crystal. As its lengths go from 85% to 102%, their change moves D3's energy by 46 meV per atom, by the program s-dftd3. In our tests of HSE06+D3, crystals in which it moved by over 8 meV per atom typically came out 2% larger in volume than in r²SCAN+rVV10, and others 3% smaller. So this cell and its energy may be false.", "D3's coefficients change steeply with this crystal's size, which may have given it a false cell, energy, modulus or magnetic order."]}}, "run_times": {"this_calculation": ["The learned potential PET-OMat, first guess at the structure, which DFT may not use (28 atoms): 12 s on 4 vCPUs (Intel Xeon).", "revPBE+D3 single point, 4 runs (28 atoms): from 14 s (72 k-points, light settings) to 25 s (64 k-points, spin-polarised, light settings) on 4 vCPUs (AMD EPYC), summing to 77 s.", "revPBE+D3 single point, 15 runs (spin-polarised): from 8 s (28 atoms, 72 k-points, light settings) to 80 s (56 atoms, 32 k-points, light settings) on 16 vCPUs, summing to 5.6 min.", "revPBE+D3 relaxation, 3 runs (28 atoms): from 25 s (120 k-points, spin-polarised, 8 steps) to 55 s (120 k-points, 8 steps) on 16 vCPUs (AMD EPYC), summing to 1.8 min.", "revPBE+D3 single point with band energies, 2 runs (28 atoms, 120 k-points, spin-polarised): 30 s (bands at 157 k-points) and 31 s (bands at 31 k-points) on 16 vCPUs.", "s-dftd3, D3 dispersion energies at several volumes (28 atoms): 1 s on 4 vCPUs (AMD EPYC).", "Together these used 2.3 vCPU-hours."]}}